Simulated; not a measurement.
{"series": "Responses to fields and strains: ZrO2 with 1 X on cation sites and 1 anion vacancy, in a cell of 32 formula units, as a (001) film at +3% strain", "what_changes": "the element X", "about": "These values are gathered from the members' own records, and the series may have further members that aren't given here. A pair of members is compared in the methods that have both. The methods disagree on it if two put it in opposite orders, each by more than any stated margin, and it's otherwise too close to tell if one is within that margin. Signs are counted likewise. A percentage is null where the mean size is within the margin. Agreement between methods doesn't show that they're right.", "quantities": [{"quantity": "the polar phase's static permittivity normal to the film", "methods_and_checks": ["DFT, for one domain at 0 K, from structures that the learned potential PET-MAD proposed. Each functional has its own relaxations. Against measurements, the static permittivity of stress-free cells in r²SCAN+rVV10 had errors of −31 to +145% (8 values) in HfO2 and its alloys and −11 to +27% (6 values) in ZrO2 and its alloys."], "members": [{"member": "Sr", "r²SCAN+rVV10": 31.9, "PBEsol": 33.3, "LDA": 29.8}, {"member": "Mg", "r²SCAN+rVV10": 30.6, "r²SCAN": 34.0, "PBEsol": 31.7, "LDA": 28.7}, {"member": "Ca", "r²SCAN+rVV10": 31.6, "PBEsol": 32.7, "LDA": 29.2}, {"member": "Ba", "r²SCAN+rVV10": 31.9, "PBEsol": 33.3, "LDA": 29.9}], "agreement": {"margin": 0.3, "all methods": {"on_each_member's_sign": {"agree": 4, "disagree": 0}, "on_each_pair's_order": {"agree": 3, "disagree": 0, "too_close_to_tell": 3}}, "PBEsol against r²SCAN+rVV10": {"on_each_member's_sign": {"agree": 4, "disagree": 0}, "on_each_pair's_order": {"agree": 3, "disagree": 0, "too_close_to_tell": 3}, "mean_difference": 1.25, "mean_absolute_difference_as_percent_of_the_mean_size": 4.0, "mean_absolute_difference_in_changes_between_members_as_percent_of_their_mean_size": 28.6}, "LDA against r²SCAN+rVV10": {"on_each_member's_sign": {"agree": 4, "disagree": 0}, "on_each_pair's_order": {"agree": 3, "disagree": 0, "too_close_to_tell": 3}, "mean_difference": -2.1, "mean_absolute_difference_as_percent_of_the_mean_size": 6.7, "mean_absolute_difference_in_changes_between_members_as_percent_of_their_mean_size": 38.1}}}, {"quantity": "the polar phase's e33, in C/m²", "methods_and_checks": ["DFT, for one domain at 0 K, from structures that the learned potential PET-MAD proposed. Each functional has its own relaxations. Signs are for an axis along the polarisation, as counted from the fluorite structure. This quantity wasn't checked against measurements in HfO2 or ZrO2."], "members": [{"member": "Sr", "r²SCAN+rVV10": -2.52, "PBEsol": -2.48, "LDA": -2.53}, {"member": "Mg", "r²SCAN+rVV10": -2.33, "r²SCAN": -2.48, "PBEsol": -2.3, "LDA": -2.41}, {"member": "Ca", "r²SCAN+rVV10": -2.42, "PBEsol": -2.37, "LDA": -2.43}, {"member": "Ba", "r²SCAN+rVV10": -2.55, "PBEsol": -2.53, "LDA": -2.53}], "agreement": {"margin": 0.015, "all methods": {"on_each_member's_sign": {"agree": 4, "disagree": 0}, "on_each_pair's_order": {"agree": 5, "disagree": 0, "too_close_to_tell": 1}}, "PBEsol against r²SCAN+rVV10": {"on_each_member's_sign": {"agree": 4, "disagree": 0}, "on_each_pair's_order": {"agree": 6, "disagree": 0}, "mean_difference": 0.035, "mean_absolute_difference_as_percent_of_the_mean_size": 1.4, "mean_absolute_difference_in_changes_between_members_as_percent_of_their_mean_size": 13.2}, "LDA against r²SCAN+rVV10": {"on_each_member's_sign": {"agree": 4, "disagree": 0}, "on_each_pair's_order": {"agree": 5, "disagree": 0, "too_close_to_tell": 1}, "mean_difference": -0.02, "mean_absolute_difference_as_percent_of_the_mean_size": 1.2, "mean_absolute_difference_in_changes_between_members_as_percent_of_their_mean_size": 39.5}}}, {"quantity": "the polar phase's d33 with its plane clamped, in pm/V", "methods_and_checks": ["DFT, for one domain at 0 K, from structures that the learned potential PET-MAD proposed. Each functional has its own relaxations. Signs are for an axis along the polarisation, as counted from the fluorite structure. This quantity wasn't checked against measurements in HfO2 or ZrO2."], "members": [{"member": "Sr", "note": "Its own record lists a doubt. The polar phase's softest strain has a modulus of 35 GPa in r²SCAN+rVV10, 30 GPa in PBEsol and 53 GPa in LDA, so the constants d that involve it are uncertain.", "r²SCAN+rVV10": -8.78, "PBEsol": -9.33, "LDA": -8.32}, {"member": "Mg", "note": "Its own record lists a doubt. The polar phase's softest strain has a modulus of 39 GPa in r²SCAN+rVV10, 10 GPa in r²SCAN, 34 GPa in PBEsol and 53 GPa in LDA, so the constants d that involve it are uncertain.", "r²SCAN+rVV10": -7.49, "r²SCAN": -17.9, "PBEsol": -7.87, "LDA": -7.62}, {"member": "Ca", "note": "Its own record lists a doubt. The polar phase's softest strain has a modulus of 37 GPa in r²SCAN+rVV10, 33 GPa in PBEsol and 54 GPa in LDA, so the constants d that involve it are uncertain.", "r²SCAN+rVV10": -8.05, "PBEsol": -8.38, "LDA": -7.76}, {"member": "Ba", "note": "Its own record lists a doubt. The polar phase's softest strain has a modulus of 37 GPa in r²SCAN+rVV10, 32 GPa in PBEsol and 53 GPa in LDA, so the constants d that involve it are uncertain.", "r²SCAN+rVV10": -8.67, "PBEsol": -9.14, "LDA": -8.35}], "agreement": {"margin": 0.05, "all methods": {"on_each_member's_sign": {"agree": 4, "disagree": 0}, "on_each_pair's_order": {"agree": 5, "disagree": 0, "too_close_to_tell": 1}}, "PBEsol against r²SCAN+rVV10": {"on_each_member's_sign": {"agree": 4, "disagree": 0}, "on_each_pair's_order": {"agree": 6, "disagree": 0}, "mean_difference": -0.433, "mean_absolute_difference_as_percent_of_the_mean_size": 5.2, "mean_absolute_difference_in_changes_between_members_as_percent_of_their_mean_size": 16.7}, "LDA against r²SCAN+rVV10": {"on_each_member's_sign": {"agree": 4, "disagree": 0}, "on_each_pair's_order": {"agree": 5, "disagree": 0, "too_close_to_tell": 1}, "mean_difference": 0.235, "mean_absolute_difference_as_percent_of_the_mean_size": 3.6, "mean_absolute_difference_in_changes_between_members_as_percent_of_their_mean_size": 40.1}}}, {"quantity": "the monoclinic phase's static permittivity normal to the film, with its long axis (when stress-free) in the film's plane and its twofold axis in the film's plane", "methods_and_checks": ["DFT, for one domain at 0 K, from structures that the learned potential PET-MAD proposed. Each functional has its own relaxations. Against measurements, the static permittivity of stress-free cells in r²SCAN+rVV10 had errors of −31 to +145% (8 values) in HfO2 and its alloys and −11 to +27% (6 values) in ZrO2 and its alloys."], "members": [{"member": "Sr", "r²SCAN+rVV10": 22.1, "r²SCAN": 22.5, "PBEsol": 23.1, "LDA": 21.7}, {"member": "Mg", "r²SCAN+rVV10": 21.3, "r²SCAN": 21.8, "PBEsol": 22.3, "LDA": 21.1}, {"member": "Ca", "r²SCAN+rVV10": 21.7, "r²SCAN": 22.2, "PBEsol": 22.7, "LDA": 21.4}, {"member": "Ba", "r²SCAN+rVV10": 22.2, "r²SCAN": 22.7, "PBEsol": 23.3, "LDA": 21.9}], "agreement": {"margin": 0.2, "all methods": {"on_each_member's_sign": {"agree": 4, "disagree": 0}, "on_each_pair's_order": {"agree": 5, "disagree": 0, "too_close_to_tell": 1}}, "r²SCAN against r²SCAN+rVV10": {"on_each_member's_sign": {"agree": 4, "disagree": 0}, "on_each_pair's_order": {"agree": 5, "disagree": 0, "too_close_to_tell": 1}, "mean_difference": 0.475, "mean_absolute_difference_as_percent_of_the_mean_size": 2.2, "mean_absolute_difference_in_changes_between_members_as_percent_of_their_mean_size": 9.7}, "PBEsol against r²SCAN+rVV10": {"on_each_member's_sign": {"agree": 4, "disagree": 0}, "on_each_pair's_order": {"agree": 5, "disagree": 0, "too_close_to_tell": 1}, "mean_difference": 1.03, "mean_absolute_difference_as_percent_of_the_mean_size": 4.7, "mean_absolute_difference_in_changes_between_members_as_percent_of_their_mean_size": 9.7}, "LDA against r²SCAN+rVV10": {"on_each_member's_sign": {"agree": 4, "disagree": 0}, "on_each_pair's_order": {"agree": 5, "disagree": 0, "too_close_to_tell": 1}, "mean_difference": -0.3, "mean_absolute_difference_as_percent_of_the_mean_size": 1.4, "mean_absolute_difference_in_changes_between_members_as_percent_of_their_mean_size": 19.4}}}]}